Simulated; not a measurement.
{"formula": "Pr5Si2O8(SeO3)3F", "space_group": "P-1", "property": "point defect", "of": {"defect": "N on O's site", "site": ["O", "2i", 0.3626, 0.6732, 0.0881]}, "method": {"name": "HSE06 supercell at one k-point, with the atoms held where r²SCAN left them after a search in PBEsol, and corrected for its size", "program": "VASP 6.6.1, with our DFT code for the band gap and the permittivities, and pydefect 0.10.1 for the correction"}, "notes": ["Only the nearest neighbours are listed, so longer bonds may be left out.", "The remaining notes are on the crystal's structure and ground state.", "Pr is calculated as trivalent, with its 4f electrons held in the core, so their moment and levels are left out. Its PAW file is pslibrary's, regenerated with an added f projector that was set by agreement with VASP.", "Pr's filled 4f level can really lie above the anions' bands, and narrow the gap greatly.", "The gap in r²SCAN is usually too narrow, unless a real 4f level lies inside it."], "caution": "Some of these results are doubtful; see the notes after them.", "values": {"host_band_gap_eV": 5.58, "stable_charges": [1, -1], "further_charges_may_be_stable": true, "transition_levels": [{"charges": "+1/-1", "above_valence_band_eV": 1.99, "below_conduction_band_eV": 3.59}]}, "structure": {"cell": {"a": 7.059, "b": 9.865, "c": 12.927, "alpha": 70.55, "beta": 76.87, "gamma": 69.47}, "sites": [["Pr", "2i", 0.0951, 0.1365, 0.3961], ["Pr", "2i", 0.298, 0.9738, 0.7365], ["Pr", "2i", 0.2983, 0.4185, 0.6228], ["Pr", "2i", 0.3107, 0.9197, 0.1441], ["Pr", "2i", 0.3524, 0.4701, 0.2605], ["Si", "2i", 0.1183, 0.7229, 0.3832], ["Si", "2i", 0.4779, 0.7941, 0.5287], ["Se", "2i", 0.0836, 0.6273, 0.8386], ["Se", "2i", 0.0869, 0.226, 0.8924], ["Se", "2i", 0.464, 0.2932, 0.0264], ["O", "2i", 0.0214, 0.9053, 0.3448], ["O", "2i", 0.0227, 0.0852, 0.8733], ["O", "2i", 0.0296, 0.6277, 0.3326], ["O", "2i", 0.0896, 0.6615, 0.5178], ["O", "2i", 0.0944, 0.8019, 0.7617], ["O", "2i", 0.0961, 0.3772, 0.2289], ["O", "2i", 0.143, 0.1614, 0.0221], ["O", "2i", 0.2456, 0.905, 0.526], ["O", "2i", 0.293, 0.5151, 0.78], ["O", "2i", 0.3224, 0.1947, 0.8112], ["O", "2i", 0.3542, 0.6904, 0.3185], ["O", "2i", 0.3626, 0.6732, 0.0881], ["O", "2i", 0.3778, 0.1703, 0.587], ["O", "2i", 0.4284, 0.1968, 0.3692], ["O", "2i", 0.4388, 0.692, 0.8711], ["O", "2i", 0.4537, 0.8987, 0.9499], ["O", "2i", 0.4916, 0.3879, 0.4418], ["F", "2i", 0.3468, 0.0482, 0.2565]], "relaxed_in": "r²SCAN", "starting_structure": "a calculated one from the Materials Project"}, "ground_state": {"method": "r²SCAN", "program": "our DFT code", "energy_above_hull_meV_per_atom": 0, "magnetic_order_without_4f_moments": "none"}, "notes_on_the_results": {"notes": ["Charges from +1 to −1 were calculated, in a supercell of 112 atoms whose images lie 9.9 Å apart. There, at one mean-value k-point, away from Γ, VASP relaxed twelve defect structures with PBEsol, and then, with r²SCAN, the best at each charge that the defect held. A relaxation stops, often at its first step in the second functional, once it is predicted to gain under 4 meV more in the first or 8 meV in the second, and that gain is counted. One that runs out of steps may have up to 50 meV left. The size correction (after Kumagai and Oba) uses a static permittivity of 10.9 to 17.3 by axis. Of three sites it is on the one that is lowest at a charge of −1, by 0.07 and 1.14 eV in PBEsol. Its other charges were started only there, and on another site its levels may differ. Of the 17 sites that O has, only three were calculated.", "VASP then ran HSE06 on three of the defect's structures and on the perfect cell, with the atoms held. Those are the states that were stable in r²SCAN or might become so, and the hybrid hasn't tested any other charge. The valence-band top is the perfect cell's highest level, moved by r²SCAN's step from its k-point to the true top, and the gap of 5.6 eV is HSE06's by our DFT code. The 4f electrons of Pr are held in the core, so any band edge, level or trapping that they would bring is left out.", "As the Fermi level rises through the gap, the defect's charge goes from +1 to −1. (+1/−1) lies 1.99 eV above the valence-band top and 3.59 eV below the conduction-band bottom. It takes more than one electron at once, but there the charge 0 lies 0.05 eV higher, so near that a negative U isn't shown.", "Counting from the valence-band top, the study from r²SCAN's energies, in the same gap, has (+1/0) at 1.68 eV; (0/−1) at 1.99 eV.", "At a charge of −1, it has 1 Se at 1.70 Å and 2 Pr at 2.39 to 2.56 Å, where O had 1 Se at 1.71 Å and 2 Pr at 2.46 to 2.65 Å. At a charge of +1, it has 2 Se at 1.79 to 1.85 Å and 1 Pr at 2.58 Å, where O had 1 Se at 1.71 Å and 1 Pr at 2.46 Å, and lies 1.2 Å off the site, and one O atom has moved 1.0 Å towards the defect's site.", "At a charge of +1 at least one starting structure didn't settle, or rearranged the whole cell, and is left out. A real Pr ion may take a hole itself, and turn tetravalent, so a state or level that has holes on other atoms may not be real.", "HSE06 often makes so wide a gap too narrow, by a few tenths of an eV or, in the widest, by over 2 eV, so levels may lie further from one edge or both than is given, and one just inside the true gap may be missed."], "on_the_method": {"known_error": "Only two deep acceptors' levels were checked, which were 0.06 and 0.13 eV deeper than measured."}}, "run_times": {"this_property": ["Our DFT code, r²SCAN single point (56 atoms, 18 k-points): 17 s on 16 vCPUs (AMD EPYC).", "Our DFT code, HSE06 single point with band energies (56 atoms, 8 k-points, bands at 5 k-points): 8.6 min on 32 vCPUs (AMD EPYC).", "Our DFT code, r²SCAN single point with band energies (56 atoms, 24 k-points, bands at 4 k-points): 16 s on 16 vCPUs (AMD EPYC).", "Our DFT code, r²SCAN DFPT Γ-point phonons, permittivity and Born charges with their ground state (56 atoms, 18 k-points, 32-point k-mesh for the field's response in a reduced basis): 3.9 h on 16 vCPUs (AMD EPYC).", "pydefect, finite-size charge corrections, 13 runs: 2 to 3 s each on 4 vCPUs (AMD EPYC), summing to 32 s.", "Its runs, timed or not, include those on the perfect crystal, and the semilocal search for the defect's structures."]}}